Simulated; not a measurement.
{"formula": "MnCr2TeO8", "space_group": "Cmmm", "property": "effective masses", "method": {"name": "r²SCAN+U without spin–orbit coupling or phonons, as the bare bands' conductivity masses, averaged over each edge's carriers at 300 K", "program": "The DFT code and BoltzTraP2 26.3.1"}, "notes": ["A carrier's mass is the harmonic mean over directions.", "The distance to the next band is the least at one k-point, among the states within 0.1 eV of the edge.", "The moments are held in their order, which a real crystal may have lost at 300 K. Another order, even of nearly the same energy, can halve or double a heavy mass.", "Values are capped at 50 mₑ. A heavier mass is only rough, and the interpolation's noise can make it far too light.", "These masses can depend strongly on the U, and with the same U two codes differed by a quarter in one of our tests. Real carriers in such a crystal may hop as small polarons, which are left out.", "The remaining notes are on the crystal's structure and ground state.", "In our tests on oxides, the gap in r²SCAN with a U missed measured ones by 0.5 eV on average, and was about as often too wide as too narrow.", "r²SCAN+U can choose the wrong magnetic order, or give one to a crystal that really has none."], "caution": "Some of these results are doubtful; see the notes after them.", "structure": {"cell": {"a": 6.288, "b": 6.47, "c": 5.986}, "sites": [["Mn", "2a", 0, 0, 0], ["Cr", "4l", 0, 0.5, 0.2406], ["Te", "2d", 0, 0, 0.5], ["O", "4g", 0.2971, 0, 0], ["O", "4h", 0.302, 0, 0.5], ["O", "8n", 0, 0.1908, 0.2499]], "relaxed_in": "r²SCAN+U (U = 1.7 eV on Mn and 1 eV on Cr)", "starting_structure": "a calculated one from the Alexandria database"}, "values": {"electron_mass_mₑ": 1.0, "electron_masses_by_direction_mₑ": {"along c": 0.59, "along b": 0.76, "along a": "over 50"}, "electron_density_of_states_mass_mₑ": 2.4, "effective_density_of_conduction_states_at_300_K_per_cm3": 9.6e+19, "distance_to_the_next_conduction_band_of_its_spin_eV": 0.88, "hole_mass_mₑ": 3.9, "hole_masses_by_direction_mₑ": {"along c": 2.3, "along a": 5.4, "along b": 6.6}, "hole_density_of_states_mass_mₑ": 5.6, "effective_density_of_valence_states_at_300_K_per_cm3": 3.3e+20, "distance_to_the_next_valence_band_of_its_spin_eV": 0.03}, "ground_state": {"method": "r²SCAN+U", "program": "dft", "energy_above_hull_meV_per_atom": 36, "magnetic_order": "antiferromagnetic"}, "notes_on_the_results": {"notes": ["Electrons: 0.59 mₑ along c, 0.76 along b and 700 along a, with a harmonic mean of 1.00. Their density-of-states mass, with all bands and valleys, is 2.45 mₑ. At the edge's own wavevector, the next band of its spin lies 1.02 eV higher. Among the states within 0.1 eV of the edge, that vertical distance falls to about 0.88 eV.", "The gap of these bands, 0.30 eV, is well under HSE06's, 1.49, but HSE06 can overstate the gaps of such compounds, so either may be the nearer.", "The real crystal may be a metal, without these band edges.", "The magnetic cell is twice as large as the crystal's primitive cell. That folds the bands, so the next band can be the same one, brought from another wavevector.", "The remaining notes are on the crystal's structure and ground state.", "In rougher runs, whose k-points may differ, another magnetic order has nearly the lowest one's energy, and a gap in r²SCAN+U that is about 0.3 eV wider."], "on_the_method": {"known_error": "We have no test on magnets or on bands as narrow as its holes', whose masses depend strongly on the functional and the U, and whose real carriers often hop as small polarons."}}, "run_times": {"this_property": ["r²SCAN+U single point with band energies, 5 runs (24 atoms, 144 k-points, spin-polarised): from 18 s (bands at 54 k-points) to 69 s (bands at 251 k-points) on 16 vCPUs (AMD EPYC), summing to 4.0 min.", "BoltzTraP2, band interpolation and Boltzmann transport (24 atoms, 6 bands, 539 irreducible k-points): 7 s on 4 vCPUs (AMD EPYC).", "Together these used 64 vCPU-minutes."]}}